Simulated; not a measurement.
{"material": "amorphous Si₅₄Al₄₆ oxynitride with 41% N", "family": "silicate glasses and oxynitrides", "design": {"base": "Si", "second": "Al", "second_percent": 46, "third": null, "third_percent": 0, "fourth": null, "fourth_percent": 0, "nitrogen": 41}, "nominal_atomic_percent": {"Al": 18.63, "N": 24.39, "O": 35.1, "Si": 21.87}, "method": "One cell of this glass, which learned potentials quenched from the melt and DFT then relaxed. One cell's values scatter about the glass's. Springs kept the hot anions from pairing. So fast a quench leaves more disorder than a real glass has, and the composition may really crystallise or unmix. VASP then calculated the cells in r²SCAN+rVV10 at one k-point, without spin. A cell counts as relaxed if no force is over 0.15 eV/Å. A learned potential proposes how the ions follow a strain or a field, and directions in which it slides are pinned. That can leave one cell's modulus a fifth too high. The moduli are Voigt's averages, an upper bound. Neighbours are counted within 1.32 times the cation's usual distance to its three nearest anions, and their means are over the cations. The mean bond length averages each kind of bond's median. The formation energy is from the elements' crystals and molecules, whose runs had their own cutoff and k-meshes, with no correction. The electrons' responses are plain r²SCAN's. The spectrum is of independent electrons on a finer mesh, with the empty bands raised by HSE06's shift. Tauc's line is fitted where α is 30,000 to 200,000 per cm, and no gap is given where it ends well below the cells' lowest transitions. The index is at 633 nm, from ε∞ in a finite field, with that spectrum's dispersion.", "check_against_measurements": {"summary": "Against measurements on dense films and bulk glasses of oxides and oxynitrides, this method's mean error, and its root-mean-square error in a change, were: density 1% low and 5% (45 cases); Young's modulus 18% low and 21% (29 cases); index 1% high and 3% (34 cases); dielectric constant κ 3% low and 37% (76 cases); Tauc gap 13% low and 23% (31 cases, and 1 with no value). Over amorphous materials of all sorts, they were 1% high and 2% for 50 bond lengths, and 1% high and 13% for 53 coordination numbers. No formation energy or thermal conductivity was compared.", "properties": {"density": {"bar": "met", "least_change_taken_as_resolved": "12%"}, "Young's modulus": {"bar": "missed, with an error in a change of 21% (23% among films), against a bar of 11% and 64% for predicting no change", "least_change_taken_as_resolved": "26%"}, "refractive index": {"bar": "missed, with an error in a change of 4.1% among films, against a bar of 3.5% and 19% for predicting no change", "least_change_taken_as_resolved": "7%"}, "dielectric constant κ": {"bar": "missed, with an error in a change of 37% (45% among films), against a bar of 15% and 90% for predicting no change", "least_change_taken_as_resolved": "45%"}, "Tauc gap": {"bar": "missed, with an error in a change of 23%, against a bar of 9% and 39% for predicting no change", "least_change_taken_as_resolved": "26%"}, "mean bond length": {"bar": "missed, with an error in a change of 2.7% among films, against a bar of 2% and 22% for predicting no change", "least_change_taken_as_resolved": "4%"}, "mean coordination number": {"bar": "missed, with an error in a change of 13% (15% among films), against a bar of 10% and 69% for predicting no change", "least_change_taken_as_resolved": "17%"}}}, "atoms_in_the_cell": {"Al": 19, "N": 25, "O": 35, "Si": 22}, "density_g_per_cm3": 2.74, "youngs_modulus_gpa": 153.155, "mean_coordination": 4.049, "mean_bond_length_angstrom": 1.759, "formation_energy_ev_per_atom": -2.196, "static_dielectric_constant": 6.277, "refractive_index": 1.742, "tauc_gap_ev": 5.256, "bulk_modulus_gpa": 109.092, "shear_modulus_gpa": 60.487, "electronic_dielectric_constant": 2.973, "hse06_gap_between_levels_at_gamma_ev": 4.714, "failures": [], "structure_from_the_learned_potential": {"cubic_cell_side_angstrom": 10.748, "positions_angstrom": {"Al": [[4.324, 4.392, 10.621], [1.752, 6.897, 3.337], [2.505, 4.437, 8.688], [0.366, 6.668, 0.576], [8.265, 10.144, 0.111], [7.708, 4.465, 7.032], [10.706, 0.755, 9.337], [7.667, 10.033, 5.521], [7.155, 2.221, 10.522], [3.704, 7.625, 9.396], [8.592, 9.065, 2.972], [0.619, 7.741, 6.217], [5.368, 8.145, 6.525], [5.001, 0.234, 6.232], [9.634, 0.662, 3.591], [2.451, 10.124, 0.126], [8.9, 8.406, 7.231], [6.119, 3.986, 1.707], [6.702, 0.647, 2.492]], "N": [[1.189, 9.761, 6.128], [4.109, 9.422, 6.045], [5.154, 10.32, 2.174], [6.687, 0.033, 6.771], [5.899, 4.426, 7.678], [4.79, 6.381, 6.236], [3.873, 5.689, 9.213], [10.298, 4.031, 1.852], [5.755, 7.485, 1.662], [9.189, 9.12, 1.257], [5.4, 7.659, 8.413], [9.009, 5.416, 8.023], [9.483, 6.025, 0.1], [5.025, 3.75, 5.081], [10.199, 1.323, 5.167], [7.414, 5.463, 5.467], [4.515, 4.897, 1.613], [8.575, 3.196, 0.275], [8.073, 2.612, 6.856], [0.461, 2.015, 10.557], [7.854, 10.616, 3.733], [8.041, 7.447, 3.519], [7.235, 8.259, 6.067], [7.506, 5.142, 1.945], [3.827, 8.851, 0.034]], "O": [[2.441, 8.08, 8.28], [10.417, 3.773, 6.479], [1.968, 3.071, 1.738], [9.754, 1.368, 2.056], [7.301, 0.748, 0.843], [10.605, 8.314, 7.878], [3.703, 1.904, 3.035], [0.804, 6.095, 6.717], [8.252, 7.93, 8.87], [3.006, 1.001, 0.309], [1.901, 7.813, 4.871], [10.314, 9.698, 3.446], [9.206, 10.72, 9.567], [6.604, 9.093, 10.567], [5.162, 1.899, 7.058], [2.941, 3.376, 10.086], [1.301, 10.232, 9.337], [1.266, 10.0, 1.381], [5.066, 0.907, 4.56], [6.208, 2.486, 2.845], [0.491, 7.588, 2.206], [1.609, 5.518, 0.88], [9.573, 7.425, 5.768], [0.848, 7.932, 10.299], [5.623, 6.101, 3.637], [7.008, 6.255, 9.928], [9.258, 9.972, 6.413], [3.297, 7.291, 2.703], [2.817, 10.192, 3.853], [10.587, 1.216, 7.547], [1.477, 5.198, 3.459], [0.808, 4.586, 8.762], [6.828, 1.497, 9.041], [5.777, 3.292, 0.107], [3.225, 3.702, 7.268]], "Si": [[2.072, 2.303, 0.308], [4.731, 3.471, 6.823], [8.07, 7.017, 5.171], [10.687, 0.075, 6.235], [4.939, 2.501, 3.938], [5.197, 9.0, 1.017], [5.714, 5.401, 5.176], [10.027, 2.537, 0.973], [9.714, 2.34, 6.458], [6.694, 7.814, 9.488], [4.019, 0.282, 3.215], [6.981, 6.613, 2.549], [1.187, 4.457, 2.054], [4.518, 6.409, 2.282], [6.905, 1.517, 7.478], [5.033, 5.916, 7.894], [1.073, 8.642, 8.901], [2.585, 9.339, 5.265], [0.027, 9.185, 1.9], [8.918, 4.703, 1.067], [8.617, 6.213, 9.444], [10.655, 5.034, 7.508]]}}, "structure_relaxed_by_dft": {"cubic_cell_side_angstrom": 10.734, "positions_angstrom": {"Al": [[4.317, 4.382, 10.613], [1.752, 6.888, 3.335], [2.493, 4.428, 8.684], [0.378, 6.65, 0.572], [8.249, 10.131, 0.106], [7.692, 4.456, 7.017], [10.692, 0.748, 9.326], [7.657, 10.021, 5.516], [7.137, 2.211, 10.506], [3.69, 7.615, 9.384], [8.578, 9.067, 2.966], [0.616, 7.728, 6.206], [5.368, 8.139, 6.518], [4.99, 0.241, 6.229], [9.624, 0.663, 3.584], [2.444, 10.106, 0.123], [8.889, 8.393, 7.221], [6.123, 3.98, 1.701], [6.692, 0.656, 2.489]], "N": [[1.188, 9.74, 6.137], [4.109, 9.412, 6.028], [5.147, 10.311, 2.176], [6.674, 0.018, 6.773], [5.889, 4.424, 7.668], [4.793, 6.38, 6.228], [3.859, 5.682, 9.206], [10.293, 4.028, 1.843], [5.751, 7.484, 1.65], [9.178, 9.108, 1.251], [5.391, 7.645, 8.405], [8.995, 5.413, 8.007], [9.474, 6.024, 0.1], [5.013, 3.752, 5.078], [10.19, 1.326, 5.158], [7.405, 5.449, 5.448], [4.513, 4.891, 1.616], [8.562, 3.191, 0.271], [8.059, 2.605, 6.842], [0.466, 2.01, 10.541], [7.843, 10.611, 3.734], [8.036, 7.449, 3.513], [7.233, 8.241, 6.064], [7.505, 5.137, 1.946], [3.816, 8.842, 0.025]], "O": [[2.447, 8.077, 8.248], [10.411, 3.765, 6.481], [1.964, 3.052, 1.743], [9.757, 1.371, 2.054], [7.294, 0.746, 0.844], [10.588, 8.295, 7.868], [3.687, 1.907, 3.033], [0.819, 6.087, 6.722], [8.239, 7.928, 8.859], [3.015, 0.991, 0.313], [1.894, 7.806, 4.861], [10.298, 9.683, 3.446], [9.187, 10.704, 9.543], [6.598, 9.088, 10.552], [5.151, 1.896, 7.046], [2.938, 3.365, 10.074], [1.298, 10.217, 9.325], [1.261, 9.984, 1.376], [5.052, 0.909, 4.553], [6.202, 2.491, 2.842], [0.489, 7.567, 2.2], [1.62, 5.504, 0.887], [9.569, 7.41, 5.755], [0.864, 7.907, 10.274], [5.617, 6.107, 3.626], [6.996, 6.24, 9.91], [9.248, 9.957, 6.402], [3.293, 7.292, 2.696], [2.79, 10.192, 3.85], [10.573, 1.216, 7.542], [1.492, 5.187, 3.468], [0.796, 4.583, 8.775], [6.804, 1.484, 9.031], [5.768, 3.291, 0.103], [3.213, 3.703, 7.263]], "Si": [[2.074, 2.292, 0.31], [4.721, 3.466, 6.817], [8.065, 7.003, 5.158], [10.675, 0.076, 6.224], [4.926, 2.51, 3.93], [5.179, 8.996, 1.013], [5.704, 5.401, 5.161], [10.018, 2.534, 0.966], [9.703, 2.334, 6.449], [6.678, 7.806, 9.479], [4.001, 0.283, 3.207], [6.984, 6.616, 2.535], [1.194, 4.443, 2.065], [4.515, 6.406, 2.276], [6.898, 1.504, 7.47], [5.018, 5.908, 7.886], [1.076, 8.627, 8.877], [2.58, 9.329, 5.263], [0.024, 9.165, 1.899], [8.91, 4.697, 1.066], [8.608, 6.207, 9.434], [10.644, 5.028, 7.506]]}}, "run_times": ["melt and quench on the learned potential PET-MAD-S 1.6 (with VASP's single points, to correct its pressure), 6 runs (99 to 101 atoms): 5,293 to 6,398 s each on 4 vCPUs (AMD EPYC).", "r²SCAN+rVV10 relaxation in VASP, 6 runs (99 to 101 atoms): 168 to 325 s each on 16 vCPUs (AMD EPYC, Intel Xeon).", "r²SCAN response to a field in VASP, 4 runs (99 to 101 atoms): 525 to 1,270 s each on 16 vCPUs (AMD EPYC, Intel Xeon).", "r²SCAN+rVV10 force constants in VASP, 4 runs (99 to 101 atoms): 338 to 796 s each on 16 vCPUs (AMD EPYC).", "r²SCAN+rVV10 elastic constants in VASP, 6 runs (99 to 101 atoms): 579 to 731 s each on 16 vCPUs (AMD EPYC, Intel Xeon).", "HSE06 levels in VASP, 4 runs (99 to 101 atoms): 78 to 301 s each on 16 vCPUs (AMD EPYC, Intel Xeon).", "r²SCAN optical spectrum in VASP, 4 runs (99 to 101 atoms): 279 to 508 s each on 16 vCPUs (AMD EPYC, Intel Xeon)."]}